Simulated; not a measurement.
{"formula": "LuMn4Al8", "space_group": "I4/mmm", "property": "magnetic moments under pressure", "method": {"name": "r²SCAN, from cells of slightly less and more volume with the shape and atoms relaxed, at 0 K", "program": "dft", "known_error": "In our tests of r²SCAN on three strongly magnetic metals, the net moment's fall with pressure was within 12% of the measured one in two of them, but three times too small in YFe₂, and in 29 crystals whose d ln m/d ln V was 1 or more, another meta-GGA found no magnetic order in half, and typically differed by a factor of two in the rest."}, "notes": ["The remaining notes are on the crystal's structure and ground state.", "A non-collinear magnetic order, of which none was calculated, may be lower.", "r²SCAN can give a metal moments that are too large, or that the real one lacks, and can choose the wrong order."], "caution": "The crystal's structure or ground state is in some doubt; see the notes after the results.", "structure": {"cell": {"a": 8.835, "c": 5.066}, "sites": [["Lu", "2a", 0, 0, 0], ["Mn", "8f", 0.25, 0.25, 0.25], ["Al", "8i", 0.3405, 0, 0], ["Al", "8j", 0.2804, 0.5, 0]], "relaxed_in": "r²SCAN", "starting_structure": "a calculated one from the Materials Project"}, "values": {"log_moment_slope_with_log_volume": 1.52, "hydrostatic_bulk_modulus_GPa": 97.5}, "ground_state": {"method": "r²SCAN", "program": "dft", "energy_above_hull_meV_per_atom": 0, "magnetic_order": "antiferromagnetic"}, "notes_on_the_results": {"notes": ["With 2% less and more volume (steps of 0.02 in ln V), and the shape and atoms relaxed, in the same magnetic order, the pressure changes by +2.04 and −1.86 GPa, which is a bulk modulus of 97.5 GPa. Each 1% of volume changes a by 0.31% and c by 0.38%.", "The integral of the spin density's size, which is 0.98 μB per atom, changes by −3.08% when squeezed and by +2.99% when stretched, so d ln m/d ln V is 1.52.", "The remaining notes are on the crystal's structure and ground state.", "Against the structure on which the magnetic orders were first compared, the lowest one's relaxation strains the crystal by up to 2.5%."]}, "run_times": {"this_property": ["r²SCAN relaxation in a fixed cell, 5 runs (26 atoms, 250 k-points, spin-polarised): from 28 s (1 step) to 42 s (3 steps) on 16 vCPUs (AMD EPYC), summing to 2.9 min."]}}